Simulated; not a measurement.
{"formula": "Y2TeS2", "space_group": "P-3m1", "property": "spin–orbit splittings at the band edges", "method": {"name": "r²SCAN with spin–orbit coupling", "program": "dft", "known_error": "In our tests on 11 semiconductors with no atom heavier than tellurium, r²SCAN's split-off energies were typically 5% under the measured ones (in Carrier and Wei, arXiv:cond-mat/0403409), while its gaps are usually too narrow, and its spin splittings have had only one test against measurement (Sakano et al., arXiv:1205.3005)."}, "notes": ["The bands, and so the gap, were made self-consistent with spin–orbit coupling, with no atom moved.", "The crystal has an inversion, which with time reversal keeps every level twofold, so no band's spins are split.", "The remaining notes are on the crystal's structure and ground state.", "The gap in r²SCAN+rVV10 is typically 20 to 30% too narrow, by our tests."], "caution": "Some of these results are doubtful; see the notes after them.", "structure": {"cell": {"a": 4.461, "c": 7.632}, "sites": [["Y", "2d", "1/3", "2/3", 0.2679], ["Te", "1a", 0, 0, 0], ["S", "2d", "1/3", "2/3", 0.6344]], "relaxed_in": "r²SCAN+rVV10", "starting_structure": "a calculated one from the Open Quantum Materials Database"}, "values": {"r²SCAN_gap_without_the_coupling_eV": 1.92, "r²SCAN_gap_with_the_coupling_eV": 1.83, "valence_top_at": "Γ", "conduction_bottom_at": "K", "valence_spin_splitting_meV": 0, "valence_spin_splitting_coefficient_α_eV_Å": 0, "conduction_spin_splitting_meV": 0, "conduction_spin_splitting_coefficient_α_eV_Å": 0}, "ground_state": {"method": "r²SCAN+rVV10", "program": "dft", "energy_above_hull_meV_per_atom": 17, "magnetic_order": "none"}, "notes_on_the_results": {"notes": ["Without the coupling, the valence edge at Γ has three levels within 351 meV. With it, the second pair of levels there lies 210 meV lower than the first, and the third 768 meV lower. The closest fit to one threefold level has a split-off energy of 611 meV. That doesn't count as a value, since levels so far apart may be unrelated, and fit by chance.", "Without the coupling, the conduction edge isn't a threefold level that lies clear of the other bands, so it gets no split-off energy."]}, "run_times": {"this_property": ["r²SCAN single point, 2 runs (5 atoms): 5 s (75 k-points) and 7 s (375 k-points) on 4 vCPUs (AMD EPYC).", "r²SCAN single point with band energies, 2 runs (5 atoms, 75 k-points): 5 s (bands at 7 k-points) and 8 s (bands at 69 k-points) on 4 vCPUs (AMD EPYC).", "r²SCAN+SOC single point with band energies (5 atoms, 75 k-points, with a search for the band edges over many further k-points): 6 s on 16 vCPUs (AMD EPYC).", "Together these used 3.3 vCPU-minutes."]}}